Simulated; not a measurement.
{"formula": "YGaSn", "space_group": "P3m1", "property": "band gap", "method": {"name": "HSE06, without phonons or spin–orbit coupling, but for the values that name the coupling", "program": "dft", "known_error": "In our tests HSE06 closed several narrow gaps, of up to 0.3 eV, and an optical one of 0.75 eV. A zero can also be false where the real crystal has a lower symmetry."}, "values": {"band_gap_eV": 0.0, "band_gap_with_spin_orbit_eV": 0.0}, "structure": {"cell": {"a": 4.332, "c": 4.491}, "sites": [["Y", "1a", 0, 0, 0], ["Ga", "1b", "1/3", "2/3", 0.3404], ["Sn", "1c", "2/3", "1/3", 0.5623]], "relaxed_in": "r²SCAN", "starting_structure": "a calculated one from the Alexandria database"}, "ground_state": {"method": "r²SCAN", "program": "dft", "energy_above_hull_meV_per_atom": 81, "band_gap_eV": 0.0, "band_gap_with_spin_orbit_eV": 0.0, "magnetic_order": "none"}, "notes_on_the_results": {"notes": ["When HSE06 is made self-consistent with spin–orbit coupling, there is still no gap."]}, "run_times": {"this_property": ["HSE06 single point with band energies (3 atoms, 243 k-points, bands at 9 k-points): 27 s on 16 vCPUs (Intel Xeon).", "r²SCAN+SOC single point with band energies (3 atoms, 486 k-points, with a search for the band edges over many further k-points): 28 s on 4 vCPUs (Intel Xeon).", "HSE06+SOC single point with band energies (3 atoms, 243 k-points, bands at 2 k-points): 2.1 min on 16 vCPUs (Intel Xeon).", "Together these used 43 vCPU-minutes."]}}